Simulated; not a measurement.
{"formula": "CsAg(SeO4)2", "space_group": "C2/m", "property": "relaxed structure and formation energy", "method": {"name": "r²SCAN", "program": "dft", "known_error": "On oxides and halides in our tests, it missed measured formation enthalpies by 0.07 eV per atom and volumes by 1% on average. Its competing phases and elements may have used any of our builds. Put on one zero, their energies agreed within 0.13 meV per atom in nine of ten, but about one magnetic run in fifty ended in another state."}, "notes": ["The hull is built from a list of measured and predicted phases of these elements, in the same method. Most of those were relaxed by a learned potential and then loosely by DFT, which in a few left the potential's cell as it was.", "In our tests the cohesive energies of 22 transition metals missed by 0.4 eV per atom on average, and a compound carries its elements' errors in proportion.", "A label such as O1 counts that element's sites, in the structure's order.", "The formation energy is relative to bcc Cs, fcc Ag, trigonal Se and O₂ molecules.", "Our list of phases has no other structure of this formula, so none was compared.", "In our tests on oxides and fluorides of Cu or Ag that is beyond divalent, the gap in r²SCAN was typically 45 to 65% narrower than HSE06's, which may itself be too wide."], "structure": {"cell": {"a": 10.613, "b": 5.347, "c": 7.909, "beta": 115.18}, "sites": [["Cs", "2a", 0, 0, 0], ["Ag", "2d", 0, 0.5, 0.5], ["Se", "4i", 0.1965, 0, 0.645], ["O", "4i", 0.1792, 0, 0.4327], ["O", "4i", 0.3524, 0, 0.8101], ["O", "8j", 0.114, 0.2468, 0.6916]], "relaxed_in": "r²SCAN", "before_relaxation": {"source": "a calculated one, made by putting other elements into a structure from the Materials Project or the Crystallography Open Database and relaxing it with the learned potential PET-OMat", "space_group": "C2/m", "cell": {"a": 11.541, "b": 5.419, "c": 8.057, "beta": 117.51}, "sites": [["Cs", "2a", 0, 0, 0], ["Ag", "2d", 0, 0.5, 0.5], ["Se", "4i", 0.1905, 0, 0.6485], ["O", "4i", 0.1709, 0, 0.434], ["O", "4i", 0.3397, 0, 0.8222], ["O", "8j", 0.1145, 0.2495, 0.6945]]}}, "values": {"formation_energy_eV_per_atom": -0.775, "energy_above_hull_meV_per_atom": 31, "cohesive_energy_eV_per_atom": 3.39, "band_gap_eV": 1.03, "gap_is_direct": false, "least_direct_gap_eV": 1.12, "density_g_per_cm3": 4.31, "volume_Å3_per_atom": 16.92, "magnetic_order": "none", "dimensions_of_bonding": 3, "is_polar": false, "nearest_neighbours_Å": {"Se–O": 1.61, "Ag–O": 2.01, "Cs–O": 3.13}, "neighbours": {"Cs": "10 O (2 at 3.13, 4 at 3.14 and 4 at 3.42 Å) [4 more O at 4.01 Å]", "Ag": "4 O at 2.01 Å [AgO₄ square, angles 85 to 95°]", "Se": "4 O (2 at 1.61 and 2 at 1.71 Å) [SeO₄ tetrahedron, angles 101 to 118°]", "O1": "1 Se at 1.61 Å and 1 Cs at 3.13 Å", "O2": "1 Se at 1.61 Å and 2 Cs at 3.14 Å", "O3": "1 Se at 1.71 Å, 1 Ag at 2.01 Å (Se–O–Ag 124°) and 1 Cs at 3.42 Å"}, "lowest_mixture_of_other_formulas": [{"formula": "Cs2Se2O7", "space_group": "C2/c", "share_of_atoms": 0.458, "formation_energy_eV_per_atom": -1.216, "structure_is_by_analogy": true}, {"formula": "Ag2SeO4", "space_group": "Fddd", "share_of_atoms": 0.292, "formation_energy_eV_per_atom": -0.54, "structure_is_from": "the Materials Project"}, {"formula": "O2", "space_group": "C2/m", "share_of_atoms": 0.125, "formation_energy_eV_per_atom": -0.028, "structure_is_from": "the Materials Project"}, {"formula": "SeO2", "space_group": "P4_2/mbc", "share_of_atoms": 0.125, "formation_energy_eV_per_atom": -0.705, "structure_is_from": "the Materials Project"}], "energy_above_that_mixture_meV_per_atom": 31}, "notes_on_the_results": {"notes": ["DFT reaches this structure both by itself and after a learned potential has taken the relaxation's first steps. No distortion of lower symmetry was looked for, except any that an order of spins or orbitals brings, so the crystal may be unstable against one.", "Through its 4 O, Ag shares corners with 4 Se. Through its 4 O, Se shares corners with 2 Ag. That count leaves out Cs.", "No moments survive from a start with parallel spins.", "The band gap is indirect, from the zone-boundary point k = (1, 0, −0.5) to the zone-boundary point k = (0.5, 0.5, −0.5). The least direct gap lies at a point near k = (0, 0.49, 0.5). Here k is in the reciprocal axes of the conventional cell."]}, "run_times": {"relaxation_and_ground_state": ["The learned potential PET-MAD, first guess at the structure, which DFT may not use (12 atoms): 13 s on 4 vCPUs (AMD EPYC).", "r²SCAN single point, 2 runs (12 atoms): 13 s (192 k-points) and 24 s (60 k-points, spin-polarised) on 4 vCPUs.", "r²SCAN single point (12 atoms, 48 k-points, spin-polarised): 5 s on 16 vCPUs (AMD EPYC).", "r²SCAN relaxation, 2 runs (12 atoms, 9 steps): 13 s (48 k-points) and 17 s (60 k-points) on 4 vCPUs.", "r²SCAN relaxation (12 atoms, 60 k-points, 2 steps): 4 s on 16 vCPUs (AMD EPYC).", "r²SCAN single point with band energies, 2 runs (12 atoms, 60 k-points): 13 s (bands at 47 k-points) and 20 s (bands at 93 k-points) on 4 vCPUs (Intel Xeon 6975P-C).", "Together these used 9.9 vCPU-minutes."]}}